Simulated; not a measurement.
{"formula": "YSc3Se4", "space_group": "Cmmm", "property": "band gap", "method": {"name": "HSE06, without phonons or spin–orbit coupling", "program": "dft", "known_error": "In our tests HSE06 closed several narrow gaps, of up to 0.3 eV, and an optical one of 0.75 eV. A zero can also be false where the real crystal has a lower symmetry."}, "notes": ["The calculation keeps the crystal's symmetry, so it could miss a gap that needs orbitals or charges to order, or atoms to pair."], "structure": {"cell": {"a": 7.842, "b": 11.08, "c": 3.918}, "sites": [["Y", "2a", 0, 0, 0], ["Sc", "2b", 0.5, 0, 0], ["Sc", "4f", 0.25, 0.25, 0.5], ["Se", "4h", 0.2606, 0, 0.5], ["Se", "4i", 0, 0.2553, 0]], "relaxed_in": "r²SCAN", "starting_structure": "a calculated one from the Alexandria database"}, "values": {"band_gap_eV": 0.0}, "ground_state": {"method": "r²SCAN", "program": "dft", "energy_above_hull_meV_per_atom": 37, "band_gap_eV": 0.0, "magnetic_order": "none"}, "run_times": {"this_property": ["HSE06 single point with band energies (8 atoms, 96 k-points, bands at 8 k-points): 27 s on 16 vCPUs (AMD EPYC)."]}}